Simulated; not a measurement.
{"formula": "AgNiCo2F8", "space_group": "Cmmm", "property": "infrared spectrum", "method": {"name": "PBEsol+U (U = 5 eV on Ag, 3.32 eV on Co and 6.2 eV on Ni), from the harmonic vibrations at Γ and the Born charges", "program": "dft", "known_error": "In our tests of r²SCAN on 200 measured infrared and Raman lines of 41 crystals, half of the frequencies were within 1.6% and nine in ten within 7%, soft ones worst, but no intensity was compared with a measurement; none of those tests was on a magnet or was in PBEsol+U."}, "notes": ["By symmetry, the optical modes are 5Ag + 3B1g + 3B2g + 4B3g, seen in Raman spectra alone; 6B1u + 5B2u + 6B3u, seen in infrared spectra alone; and Au, seen in neither.", "Only a few kinds of bond are examined in naming a mode's motion, so it may also stretch others.", "The lines are at their harmonic, transverse frequencies. Stability away from Γ wasn't calculated. Intensities are areas, averaged over directions and for a mole of the formula as it's written. A relative one has the largest as 100, and is null where symmetry forbids the line. Brackets give the direction of the field that is absorbed. Only the main shares of the kinetic energy are given.", "The remaining notes are on the crystal's structure and ground state.", "r²SCAN+U can choose the wrong magnetic order, or give one to a crystal that really has none."], "caution": "The crystal's structure or ground state is in some doubt; see the notes after the results.", "values": {"infrared_active_lines": 17, "strongest_line_cm-1": null}, "structure": {"cell": {"a": 6.673, "b": 6.644, "c": 6.595}, "sites": [["Ag", "2a", 0, 0, 0], ["Ni", "2d", 0, 0, 0.5], ["Co", "4l", 0, 0.5, 0.2599], ["F", "4i", 0, 0.3156, 0], ["F", "4j", 0, 0.3023, 0.5], ["F", "8o", 0.2044, 0, 0.2767]], "relaxed_in": "r²SCAN+U (U = 2.4 eV on Ni and 2.3 eV on Co)", "starting_structure": "a calculated one from the Alexandria database"}, "ground_state": {"method": "r²SCAN+U", "program": "dft", "energy_above_hull_meV_per_atom": 28, "magnetic_order": "antiferromagnetic", "kind_of_order_is_decided_in_this_method": false}, "notes_on_the_results": {"notes": ["In r²SCAN+U the gap is under 0.3 eV, so the crystal was relaxed again in PBEsol+U, with a U of 5 eV on Ag, 3.32 eV on Co and 6.2 eV on Ni. These results are for that crystal, and the structure that is given is the one from which it began. The new cell is 0.1% smaller, and its gap on the k-mesh is 0.06 eV. In PBEsol+U the gap is only 0.06 eV, under our limit of 0.1 eV, below which the response to a field may not be converged. The response to a field didn't converge with the k-points. The DFT code puts the error of ε∞ at 2.2. So the spectrum's numbers are only as calculated, and none but the number of lines counts as a value.", "The Born charges, as means over directions and each element's atoms, are 2.35 for Ag, 2.01 for Ni, 1.83 for Co and −1.00 for F. A line's dipole needn't follow from the mean Born charges, since their principal values run from 1.56 to 2.88 for Ag, from 0.82 to 2.86 for Ni, from 0.96 to 2.31 for Co and from −1.96 to −0.21 for F.", "The remaining notes are on the crystal's structure and ground state.", "The magnetic order is undecided, since the lowest states are too close to rank with confidence.", "The crystal has moments on Ag, which has no U, and in our tests on such compounds so narrow a gap in r²SCAN+U was typically a seventh of HSE06's."]}, "run_times": {"this_property": ["PBEsol+U single point, 4 runs (24 atoms, spin-polarised): from 12 s (3×3×3 k-mesh, light settings) to 29 s (36 k-points) on 4 vCPUs (Intel Xeon), summing to 80 s.", "PBEsol+U single point (24 atoms, 336 k-points, spin-polarised): 49 s on 16 vCPUs (Intel Xeon).", "PBEsol+U search for the lowest filling of the orbitals, 2 runs (24 atoms, 3×3×3 k-mesh, spin-polarised, light settings): 37 s to 4.3 min each on 4 vCPUs (Intel Xeon).", "PBEsol+U relaxation, 2 runs (24 atoms, spin-polarised): 17 s (128 k-points, 2 steps) and 26 s (54 k-points, 6 steps) on 16 vCPUs (Intel Xeon).", "PBEsol+U single point with band energies, 2 runs (24 atoms, 336 k-points, spin-polarised): 42 s (bands at 15 k-points) and 75 s (bands at 158 k-points) on 16 vCPUs (Intel Xeon).", "PBEsol+U DFPT Γ-point phonons, permittivity and Born charges with their ground state (24 atoms, 128 k-points, spin-polarised): 3.6 h on 32 vCPUs (Intel Xeon).", "PBEsol+U DFPT permittivity and Born charges with their ground state (24 atoms, 588 k-points, spin-polarised): 2.8 h on 32 vCPUs (Intel Xeon).", "Together these used 205 vCPU-hours."]}}